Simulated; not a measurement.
{"formula": "Fe2Ni3Rh4", "space_group": "C2/m", "property": "magnetic ground state among collinear orders", "method": {"name": "r²SCAN", "program": "dft", "known_error": "On metals of V to Ni other than oxides and halides in our tests, it told rightly whether a magnet has a net moment or is an antiferromagnet in 82 of 96, made strong magnets' net moments 14% too large on average, and gave moments to 13 of 22 that have no magnetic order. Its competing phases and elements may have used any of our builds. Put on one zero, their energies agreed within 0.13 meV per atom in nine of ten, but about one magnetic run in fifty ended in another state."}, "notes": ["The moments are spins alone, and a site's is that within a sphere whose radius is about 0.4 of its atom's shortest bond.", "A label such as Ni1 counts that element's sites, in the structure's order.", "Moments that are too large can reverse the polarisation's sign, as they do in iron.", "r²SCAN puts the magnetic metals Cr, Fe and Co too low in energy beside many of their compounds, so one that has been made can seem unstable, most of all where that element is among its competing phases.", "In our tests r²SCAN made most magnetic metals' net moments too large, a few by over half. A weak moment can be several times too large, and even a large one may not be real."], "caution": "Some of these results are doubtful; see the notes after them.", "structure": {"cell": {"a": 11.234, "b": 2.659, "c": 7.804, "beta": 103.02}, "sites": [["Fe", "4i", 0.3412, 0, 0.115], ["Ni", "2a", 0, 0, 0], ["Ni", "4i", 0.3292, 0, 0.4431], ["Rh", "4i", 0.001, 0, 0.6666], ["Rh", "4i", 0.3291, 0, 0.7861]], "relaxed_in": "r²SCAN", "starting_structure": "a calculated one from the Alexandria database"}, "values": {"magnetic_order": "ferromagnetic", "kind_of_order_is_decided_in_this_method": true, "net_moment_μB_per_formula_unit": 11.86, "magnetisation_T": 1.22, "site_moments_μB": {"Fe": 3.23, "Ni1": 0.88, "Ni2": 0.95, "Rh1": 0.72, "Rh2": 0.83}, "spin_polarisation_at_fermi_level_percent": -26, "list_of_orders": [{"order": "parallel spins", "energy_meV_per_magnetic_atom": 0}, {"order": "spins opposed in none of the Fe–Fe pairs at 2.66 Å, none at 2.74 Å, none at 4.34 Å and all at 6.26 Å", "energy_meV_per_magnetic_atom": 26}, {"order": "spins opposed in none of the Fe–Fe pairs at 2.66 Å, none at 2.74 Å, all at 4.34 Å and all at 6.26 Å", "energy_meV_per_magnetic_atom": 35}, {"order": "spins opposed in half of the Fe–Fe pairs at 2.66 Å, 1/4 at 2.74 Å, none at 4.34 Å and half at 6.26 Å", "energy_meV_per_magnetic_atom": 54}, {"order": "spins opposed in all of the Fe–Fe pairs at 2.66 Å, half at 2.74 Å, none at 4.34 Å and none at 6.26 Å", "energy_meV_per_magnetic_atom": 86}]}, "ground_state": {"method": "r²SCAN", "program": "dft", "energy_above_hull_meV_per_atom": 82}, "notes_on_the_results": {"notes": ["By their coarse meshes of k-points, the list's energies can be several meV off.", "The polarisation is averaged over about 0.1 eV, and is negative since it favours the minority spin.", "This is the lowest state found from 15 collinear starts. The list's distances and energies, per Fe or Ni atom, are from rougher runs with fewer k-points, on the structure relaxed from parallel spins. With the two compared states relaxed and with the full k-points, the best other state lies 23 meV per Fe or Ni atom higher. The list leaves out further states, from +56 up.", "The ground state leaves out spin–orbit coupling, which is strong on Rh, and can change or remove the moments, and with them the order and any gap."]}}